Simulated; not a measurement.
{"formula": "Y2ScNi2", "space_group": "C2/m", "property": "plasma frequency and Fermi velocity", "method": {"name": "r²SCAN", "program": "The DFT code and BoltzTraP2 26.3.1", "known_error": "In our tests on 28 metals, its plasma frequencies missed the measured ones by 13% in the median and were mostly too high, most of all in the magnets Fe and FeSn, at 1.7 and 2.6 times the measured."}, "notes": ["BoltzTraP2 interpolated the bands from 765 irreducible k-points. The sums over the Fermi surface are at 300 K, without spin–orbit coupling. The plasma frequency is Drude's, unscreened. All electrons are taken to have one mean free path λ, which isn't calculated. Correlations that make electrons heavier are left out.", "These are the figures of the magnetic order that is given, and can change much with that order."], "caution": "The crystal's structure or ground state is in some doubt; see the notes after the results.", "values": {"plasma_frequency_eV": 2.43, "rms_fermi_velocity_1e5_m_per_s": 2.52, "resistivity_times_mean_free_path_1e-16_ohm_m2": 22.0, "lowest_plasma_frequency_eV": 1.72, "highest_plasma_frequency_eV": 3.26, "resistivity_times_mean_free_path_along_best_axis_1e-16_ohm_m2": 12.9, "resistivity_times_mean_free_path_along_worst_axis_1e-16_ohm_m2": 40.6}, "structure": {"cell": {"a": 12.303, "b": 3.664, "c": 10.756, "beta": 119.57}, "sites": [["Y", "4i", 0.0409, 0, 0.1902], ["Y", "4i", 0.1613, 0, 0.5752], ["Sc", "4i", 0.2907, 0, 0.1358], ["Ni", "4i", 0.3812, 0, 0.9512], ["Ni", "4i", 0.5013, 0, 0.6214]], "relaxed_in": "r²SCAN", "starting_structure": "a calculated one from the Alexandria database"}, "ground_state": {"method": "r²SCAN", "program": "dft", "energy_above_hull_meV_per_atom": 20, "magnetic_order": "antiferromagnetic", "kind_of_order_is_decided_in_this_method": false}, "notes_on_the_results": {"notes": ["The plasma frequency is 3.26 eV along b, 2.03 at 6° from the normal to the bc plane and 1.72 at 6° from c, with a root mean square of 2.43. On their own k-mesh, these sums have 0.75 states per eV and atom at the Fermi level.", "The resistivity times λ is 12.9 × 10⁻¹⁶ Ω m² along b, 29.5 at 2° from the normal to the bc plane and 40.6 at 2° from c, with a harmonic mean of 22.0.", "The remaining notes are on the crystal's structure and ground state.", "The magnetic order is undecided, since the lowest states are too close to rank with confidence. DFT often gives a metal weak moments that the real one lacks, so this one's may not be real."]}, "run_times": {"this_property": ["r²SCAN single point with band energies, 6 runs (10 atoms, 480 k-points, spin-polarised): from 96 s (bands at 125 k-points) to 2.2 min (bands at 320 k-points) on 16 vCPUs (AMD EPYC), summing to 12 min.", "BoltzTraP2, band interpolation and Boltzmann transport, 3 runs (10 atoms, 14 bands): from 4 s (765 irreducible k-points) to 7 s (125 irreducible k-points) on 4 vCPUs (AMD EPYC), summing to 17 s.", "Together these used 3.1 vCPU-hours."]}}